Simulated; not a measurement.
{"formula": "Sr2AlNbO6", "space_group": "Fm-3m", "property": "point defect", "of": {"defect": "O vacancy"}, "method": {"name": "DD-RSH-CAM supercell at one k-point, with the atoms held where r²SCAN left them after a search in PBEsol, and corrected for its size", "program": "VASP 6.6.1, with our DFT code for the band gap and the permittivities, and pydefect 0.10.1 for the correction", "known_error": "Seven anion vacancies' levels were 0.2 eV from measured ones on average."}, "notes": ["Charges from +2 to −2 were calculated, in a supercell of 60 atoms whose images lie 9.5 Å apart. There, at one mean-value k-point, away from Γ, VASP relaxed twelve defect structures with PBEsol, and then, with r²SCAN, the best at each charge that the defect held. A relaxation stops, often at its first step in the second functional, once it is predicted to gain under 4 meV more in the first or 8 meV in the second, and that gain is counted. One that runs out of steps may have up to 50 meV left. The size correction (after Kumagai and Oba) uses a static permittivity of 26.", "VASP then ran DD-RSH-CAM on four of the defect's structures and on the perfect cell, with the atoms held. Those are the states that were stable in r²SCAN or might become so, and the hybrid hasn't tested any other charge. The valence-band top is the perfect cell's highest level, moved by r²SCAN's step from its k-point to the true top, and the gap of 5.7 eV is DD-RSH-CAM's by our DFT code. DD-RSH-CAM's share of exact exchange falls from 100% at short range to 24% at long range, which is the inverse of the crystal's electronic permittivity, and is half way between at 0.3 Å. Where a band edge is made of d levels whose shell isn't full, DD-RSH-CAM's gap can be far too wide: by 1 to 3 eV in the monoxides from MnO to NiO (Liu et al., 2020, J. Phys.: Condens. Matter 32, 015502). In our tests it is 0.7 eV too wide in TiO₂, whose shell is empty, and in LiCoO₂, whose cobalt has no moment, it is 6.5 eV where HSE06 gives 4.2.", "The remaining notes are on the crystal's structure and ground state.", "In a wide-gap oxide of Ti, V, Nb, Ta, Mo or W, the gap in r²SCAN is typically 0 to 15% below the measured edge of absorption, by our tests."], "caution": "Some of these results are doubtful; see the notes after them.", "values": {"host_band_gap_eV": 5.73, "stable_charges": [2, 1, 0, -1], "transition_levels": [{"charges": "+2/+1", "above_valence_band_eV": 4.0, "below_conduction_band_eV": 1.73}, {"charges": "+1/0", "above_valence_band_eV": 4.71, "below_conduction_band_eV": 1.01}, {"charges": "0/-1", "above_valence_band_eV": 4.76, "below_conduction_band_eV": 0.97}]}, "structure": {"cell": {"a": 7.788}, "sites": [["Sr", "8c", 0.25, 0.25, 0.25], ["Al", "4a", 0, 0, 0], ["Nb", "4b", 0.5, 0.5, 0.5], ["O", "24e", 0.2455, 0, 0]], "relaxed_in": "r²SCAN", "starting_structure": "a calculated one from the Materials Cloud three-dimensional crystals database, as copied in the data set Massive Atomic Diversity"}, "ground_state": {"method": "r²SCAN", "program": "our DFT code", "energy_above_hull_meV_per_atom": 0, "magnetic_order": "none"}, "notes_on_the_results": {"notes": ["As the Fermi level rises through the gap, the defect's charge goes from +2 to +1, then 0, then −1. (+2/+1) lies 4.00 eV above the valence-band top and 1.73 eV below the conduction-band bottom. (+1/0) lies 4.71 eV above the valence-band top and 1.01 eV below the conduction-band bottom. (0/−1) lies 4.76 eV above the valence-band top and 0.97 eV below the conduction-band bottom.", "Counting from the valence-band top, the study from r²SCAN's energies, in HSE06's gap of 4.5 eV, has (+2/+1) at 3.22 eV; (+1/0) at 3.93 eV; (0/−1) at 4.17 eV. That puts (+2/+1) 1.30 eV, (+1/0) 0.59 eV and (0/−1) 0.34 eV below HSE06's conduction-band bottom.", "At a charge of +2, its nearest Al (at first 1.91 Å away) moves about 0.15 Å outwards, and its nearest Nb (at first 1.98 Å away) moves about 0.2 Å outwards. At a charge of +1, with one unpaired electron and 49% of the atoms' spin on one Nb, its nearest Al (at first 1.91 Å away) moves about 0.1 Å outwards, and its nearest Nb (at first 1.98 Å away) moves about 0.05 Å outwards. At a charge of 0, its nearest Al (at first 1.91 Å away) moves by under 0.05 Å on average, and its nearest Nb (at first 1.98 Å away) moves about 0.05 Å inwards. At a charge of −1, with one unpaired electron and 84% of the atoms' spin on one Nb, its nearest Al (at first 1.91 Å away) moves by under 0.05 Å on average, and its nearest Nb (at first 1.98 Å away) moves about 0.1 Å inwards.", "At a charge of +1, DD-RSH-CAM leaves a force of 0.8 eV/Å, net of any in the perfect cell, on an atom, so that state might gain up to some tenths of an eV by relaxing.", "The charge 0 is stable by only 0.02 eV, which is within this method's error, so it may not be stable at all. In the study in r²SCAN, the last electron at a charge of −1 is bound hardly more deeply, if at all, than one that traps itself in the perfect crystal, which gains 0.37 eV with its self-interaction avoided. So it may belong or pass to the host, and that charge may not be stable."]}, "run_times": {"this_property": ["Our DFT code, r²SCAN DFPT permittivity and Born charges with their ground state (10 atoms, 4×4×4 k-mesh, further k-points of its own for the field's response): 11 s on 4 vCPUs (AMD EPYC).", "Our DFT code, RPA@r²SCAN dielectric matrix at one q-point with its ground state (10 atoms, 4 k-points, 1,060 empty bands, 150 eV screening cutoff): 9 s on 16 vCPUs (Intel Xeon).", "Our DFT code, DD-RSH-CAM single point (10 atoms, 4×4×4 k-mesh): 14 s on 16 vCPUs (Intel Xeon).", "Our DFT code, r²SCAN single point (10 atoms, 4×4×4 k-mesh): 4 s on 4 vCPUs (Intel Xeon 6975P-C).", "Our DFT code, HSE06 single point (10 atoms, 4×4×4 k-mesh): 8 s on 16 vCPUs (Intel Xeon).", "Our DFT code, r²SCAN single point with band energies (10 atoms, 6×6×6 k-mesh, bands at 4 k-points): 6 s on 4 vCPUs (Intel Xeon 6975P-C).", "Our DFT code, r²SCAN DFPT Γ-point phonons, permittivity and Born charges with their ground state (10 atoms, 4×4×4 k-mesh, further k-points of its own for the field's response): 24 s on 4 vCPUs (AMD EPYC).", "pydefect, finite-size charge corrections, 14 runs: 2 to 5 s each on 4 vCPUs, summing to 37 s.", "Its runs, timed or not, include those on the perfect crystal, and the semilocal search for the defect's structures."]}}